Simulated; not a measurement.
{"formula": "Pd8Si2Sb", "space_group": "C2/m", "property": "Mössbauer parameters", "of": {"nucleus": "121Sb"}, "method": {"name": "r²SCAN", "program": "dft", "known_error": "In our tests its isomer shifts missed 16 measured ones by 0.5 mm/s on average, and its quadrupole couplings missed 83 measured ones of various elements, three of them Sb's, by 10% in the median."}, "notes": ["The parameters are for atoms at rest. Velocities are for the γ ray of 37.13 keV. The coupling is eQVzz, for the ground level's tabulated quadrupole moment Q of −543 mb (Stone, IAEA, INDC(NDS)-0833, 2021).", "The isomer shift is against InSb, from the density at the nucleus by a straight line that is fitted to the measured shifts of 16 sites. In our tests that line put InSb itself at +0.47 mm/s, and not at zero. How well it ranks similar crystals hasn't been tested.", "Spin–orbit coupling is left out, which can move the gradients at and beside Sb. In our tests it moved some heavy elements' by next to nothing, and Bi's in Bi₂Se₃ by over half.", "Where the asymmetry is near 1, the signs and Vzz's axis say little."], "structure": {"cell": {"a": 14.84, "b": 3.911, "c": 6.175, "beta": 110.16}, "sites": [["Pd", "4i", 0.0952, 0, 0.4736], ["Pd", "4i", 0.1769, 0, 0.9571], ["Pd", "4i", 0.2992, 0, 0.685], ["Pd", "4i", 0.4632, 0, 0.2486], ["Si", "4i", 0.312, 0, 0.3093], ["Sb", "2a", 0, 0, 0]], "relaxed_in": "r²SCAN", "starting_structure": "a calculated one from the Alexandria database"}, "values": {"sites": {"Sb": {"isomer_shift_mm_per_s": 1.23, "quadrupole_coupling_mm_per_s": 4.73, "Vzz_1e21_V_per_m2": -10.8, "asymmetry": 0.86, "Vzz_axis": "at 48° to its shortest bond (to Pd)"}}}, "ground_state": {"method": "r²SCAN", "program": "dft", "energy_above_hull_meV_per_atom": 8, "magnetic_order": "none"}, "notes_on_the_results": {"notes": ["By Löwdin's projections, Sb's valence shell holds 1.57 s and 3.34 p electrons, of which the p orbital along the axis of Vzz holds 1.17 electrons, and the two across it 1.09 each on average. These counts move charge from anions to cations, so they compare only between sites with like neighbours, and to about 0.03 electron. In our tests an imbalance of under 0.2 electron followed the gradient poorly. In a few test crystals an s electron was worth about −19 mm/s of shift, and a p electron +1."]}, "run_times": {"this_property": ["r²SCAN single point with electric field gradients, 2 runs (11 atoms): 11 s (560 k-points) and 24 s (1,280 k-points) on 16 vCPUs (AMD EPYC).", "r²SCAN single point (11 atoms, 560 k-points): 21 s on 16 vCPUs (AMD EPYC).", "Together these used 15 vCPU-minutes."]}}